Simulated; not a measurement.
{"step": "Ta(NH2)F3* → Ta(HF)(NH)F2*", "face": "ε-TaN(10-11)", "about": "Part of a network of reactions for the thermal atomic layer deposition of TaN on itself. The slab was cut from the crystal at rev-vdW-DF2's lattice (a = 5.210, c = 2.913 Å), and is 9.2 Å thick, with its lowest 58% of atoms held and N outermost. In rev-vdW-DF2 it had the lowest surface energy of 12 endings with the film's own formula, of 4 low-index faces that aren't polar, each in its smallest cell. In rev-vdW-DF2's tests of this slab with Cl, CO and an adatom, a finer k-mesh than the energies' moved an energy of adsorption by up to 0.02 eV (0.7%), a wider cell (where the site was the same) by 0.006 eV (0.3%), and more held layers by 0.03 eV (1.1%), where the percentages are of those energies' mean size. Vibrations are taken on a rigid slab, so by the reduced mass the stretch of a bond to one of its N, other than H's, can be a quarter or more too low. The film is taken to be this form of the crystal, though it may grow in another, or be amorphous.", "method": "Plane-wave PAW DFT in our DFT code. rev-vdW-DF2 made the structures and vibrations, from starts that learned potentials proposed, and r²SCAN+rVV10, optB88-vdW and RPBE are single points on those structures. optB88-vdW is close kin to rev-vdW-DF2, so their agreement shows little, and RPBE has no dispersion, so it binds large fragments too weakly. A star marks what is adsorbed. Each fragment is alone in its cell on a clean face, where a film that grows is crowded and rough. Energies are electronic, with no zero-point energy unless they say so. The slab is Ta48N48, with its lowest 56 atoms held, in a cell of 1.12 nm² by 27.5 Å, with a dipole correction. Its k-mesh is 2×2 shifted for structures and 3×3 shifted for energies, which are extrapolated from a Gaussian smearing of 0.2 eV. Each energy had a search for lower electronic states. rev-vdW-DF2's also tested for a magnet, and the other methods have spin only where it found one. Wavenumbers are with the slab held still, so by the reduced mass the stretch of a bond to one of its atoms is too low, by up to about half where that atom is much the lighter. Reactants and products are each at their lowest found, and apart, from runs that aren't among those timed here. Atoms count as bonded within 1.22 times the sum of their covalent radii plus 0.1 Å, and hollows of different stacking aren't told apart.", "search": "The learned potential PET-MAD began 18 scans and 40 guesses with the bonds half made, and refined the lowest, which it also tried at 24 other places. Another learned potential climbed from 32 copies of the lowest tops. DFT tried 3 of the lowest paths, and a lower one may exist. Moves between sites and conformers are taken to be faster than the step. One calculator jumped between all these structures, which is the likely cause of any warning on its trajectory's energy.", "known_errors": ["Against 15 barriers of small molecules on Ru, Rh, Ir and NiAl, derived from measurements (three are those of functionals that match molecular beams, one of them RPBE), the mean absolute error was 0.41 eV (46% of the mean size) in rev-vdW-DF2, 0.50 (55%) in r²SCAN+rVV10, 0.35 (39%) in optB88-vdW and 0.16 (18%) in RPBE. On average rev-vdW-DF2 put the 7 from the gas 0.56 eV (77%) too low, the 5 splittings on the surface 0.29 eV (31%) too low and the 3 recombinations 0.28 eV (22%) too high. In rev-vdW-DF2, 29 differences between them of over 0.2 eV (0.87 on average) were 58% off, and 86% had the right sign. So rev-vdW-DF2 missed our pass mark (0.2 eV and 25%, with differences under 50% off and 85% right in sign). RPBE met it. Trends between faces are barely tested. No measured case had a halogen, a precursor or a large ligand, or was on Mo or a silicide.", "In all 26 whole reactions that were checked against tabulated enthalpies (of metal halides, carbonyls and RuO₄), all four methods put the way from the gaseous precursor to the film too far uphill, by a mean 1.6 to 1.9 eV a molecule (47% to 57% of the mean size). Their spread doesn't show this error, and how it's shared among the steps is unknown.", "A random 162 steps were searched again on PET-MAD alone, about three times as hard and from another seed. In rev-vdW-DF2 its top was over 0.1 eV lower (about 14% of a typical barrier) in 24, and that much higher in 11. Only 10 of the lower ones were converged saddles that lead to the products, and those were at most 0.5 eV lower.", "As a test of the program alone, VASP made r²SCAN+rVV10 single points on the same structures for 1099 steps of smaller fragments without spin. Its barriers differed from our DFT code's by a mean 0.004 eV (0.6% of their mean size), and by at most 0.03."], "outcome": "The top is a saddle that was converged on DFT's forces, with a negative curvature along its mode. DFT relaxations from its two sides gave the structures before and after it. Those could stop at 0.05 eV/Å, so either may be a shelf and no true minimum.", "top_above_the_reactants_eV": {"r²SCAN+rVV10": 2.22, "optB88-vdW": 2.09, "RPBE": 1.8}, "reaction_energy_eV": {"rev-vdW-DF2": 1.39, "r²SCAN+rVV10": 1.52, "optB88-vdW": 1.44, "RPBE": 1.31, "range": "0.21 eV, 15% of their mean size (0.13 eV without RPBE)", "signs": "agree"}, "rates": {"about": "By transition-state theory, at kT/h over the highest in free energy of the top and the two sides, with no tunnelling, diffusion or count of equivalent paths. Where two fragments meet, a constant is per site, and is to be multiplied by both coverages. The adsorbate's atoms vibrate harmonically on a rigid slab, with imaginary modes and those under 50 cm⁻¹ raised to that, which understates the entropy of what is loosely bound.", "°C": [200, 300, 400], "forward": {"rev-vdW-DF2_zero_point_change_to_the_top_eV": -0.13, "rev-vdW-DF2_prefactor_over_the_top_at_300_°C_per_s": "1.0e+14", "log10_rate_constant_per_s": {"rev-vdW-DF2": [-6.5, -2.8, -0.2], "r²SCAN+rVV10": [-8.4, -4.4, -1.5], "optB88-vdW": [-7.0, -3.2, -0.5], "RPBE": [-3.9, -0.7, 1.6], "range": [4.5, 3.7, 3.1], "range_without_RPBE": [1.9, 1.6, 1.3]}}, "backward": {"rev-vdW-DF2_zero_point_change_to_the_top_eV": -0.04, "rev-vdW-DF2_prefactor_over_the_top_at_300_°C_per_s": "9.7e+12", "log10_rate_constant_per_s": {"rev-vdW-DF2": [6.4, 7.6, 8.5], "r²SCAN+rVV10": [5.9, 7.2, 8.1], "optB88-vdW": [6.5, 7.7, 8.5], "RPBE": [8.2, 9.1, 9.7], "range": [2.3, 1.9, 1.6], "range_without_RPBE": [0.6, 0.5, 0.4]}}}, "in_rev-vdW-DF2": {"apart": {"Ta(NH2)F3*": "Ta to 1 N and 4 Ta; F to 1 Ta (×2); N to 1 Ta", "Ta(HF)(NH)F2*": "Ta to 1 N and 4 Ta; F to 1 Ta; N to 2 Ta"}, "along_the_path": {"before": {"eV_against_the_top_on_the_structures_mesh": -2.06, "parting_N5–H7_Å": 1.02, "forming_F3–H7_Å": 2.41, "bonded": "Ta to 1 N and 4 Ta; F to 1 Ta (×2); N to 1 Ta"}, "top": {"eV_against_the_top_on_the_structures_mesh": 0.0, "parting_N5–H7_Å": 2.1, "forming_F3–H7_Å": 0.95, "bonded": "Ta to 1 N and 3 Ta; F to 1 Ta; N to 1 Ta"}, "after": {"eV_against_the_top_on_the_structures_mesh": -0.14, "parting_N5–H7_Å": 3.5, "forming_F3–H7_Å": 0.95, "bonded": "Ta to 1 N and 3 Ta; F to 1 Ta; N to 1 Ta"}}, "at_the_top": {"bonds_to_the_slab_Å": {"Ta1–Ta(s)": [2.8, 2.98, 3.49], "F4–Ta(s)": [2.15], "N5–Ta(s)": [2.14]}, "own_bonds_Å": {"Ta1–F2": 1.9, "Ta1–F3": 2.49, "Ta1–F4": 2.13, "Ta1–N5": 1.95, "N5–H6": 1.02, "F3–H7": 0.95}, "bader_charge_e": -0.37, "bader_charges_e": {"Ta1": 2.08, "F2": -0.66, "F3": -0.71, "F4": -0.75, "N5": -1.4, "H6": 0.38, "H7": 0.7}, "work_function_eV": {"clean": 4.28, "with_it": 4.22}, "d_band_centre_of_the_bonded_atoms_when_clean_eV": 0.88, "largest_move_of_a_slab_atom_Å": 0.18, "wavenumbers_cm-1": "80i 65 81 88 110 130 144 157 177 218 289 312 323 384 461 574 619 680 743 3419 3553", "structure_Å": "Ta1 0.00 0.00 1.40; F2 1.48 0.54 2.46; F3 -1.32 0.29 3.49; F4 -1.00 1.88 1.37; N5 -1.14 -1.57 1.53; H6 -1.46 -2.26 2.22; H7 -1.88 -0.37 3.10; Ta(s) 0.64 0.34 -1.31; Ta(s) -0.70 -2.23 -0.45; Ta(s) -0.58 2.88 -0.48; N(s) 1.09 -1.17 0.12"}}, "run_times": ["a search for a fragment's poses with the learned potential PET-MAD (103 atoms): 892 s on 16 vCPUs (AMD EPYC).", "a search for a step's saddles with the learned potential PET-MAD (103 atoms): 1,466 s on 16 vCPUs (Intel Xeon).", "rev-vdW-DF2 search for a saddle and its ends in our DFT code, with the learned potential PET-MAD choosing the steps, 2 runs (103 atoms): 1,654 to 2,770 s each on 16 vCPUs (AMD EPYC, Intel Xeon).", "rev-vdW-DF2 relaxation of a slab in our DFT code (96 atoms): 72 s on 16 vCPUs (AMD EPYC).", "rev-vdW-DF2 single point on a slab in our DFT code, with a search for lower electronic states, 3 runs (96 to 103 atoms): 88 to 1,828 s each on 16 vCPUs (AMD EPYC, Intel Xeon).", "r²SCAN+rVV10 single point on a slab in our DFT code, with a search for lower electronic states, 2 runs (96 to 103 atoms): 280 to 1,500 s each on 16 vCPUs (AMD EPYC, Intel Xeon).", "optB88-vdW single point on a slab in our DFT code, with a search for lower electronic states, 2 runs (96 to 103 atoms): 127 to 200 s each on 16 vCPUs (Intel Xeon).", "RPBE single point on a slab in our DFT code, with a search for lower electronic states, 2 runs (96 to 103 atoms): 103 to 141 s each on 16 vCPUs (AMD EPYC, Intel Xeon).", "searches for saddles and their ends with a learned potential, and not DFT (103 atoms): 39 s on one shared H100.", "rev-vdW-DF2 force constants of an adsorbate by finite differences in our DFT code, 2 runs (103 atoms): 529 to 568 s each on 16 vCPUs (AMD EPYC)."]}